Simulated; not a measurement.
{"molecule": "GeClI2", "what": "The cross section and rate for the ionisation of chlorodiiodogermyl radical by electrons, with its polarisability, in the gas", "formula": "ClGeI2", "about": "Each species is calculated as one molecule in vacuum, in its lowest form found. Molecules are chosen to fill series, and some have never been made.", "series": ["The ions of MClI2, in the gas", "The ions of GeI2X, in the gas", "The ions of GeClX2, in the gas", "The ions of GeClₙI2, in the gas", "The ions of GeCl₃₋ₙIₙ, in the gas", "The ions of GeClIₙ, in the gas"], "method": {"structure": "The lowest form found of the neutral, a doublet, from starts that the learned potential OrbMol-v2 proposed. It was relaxed in ωB97X-D3(BJ), in PySCF.", "cross_section": "The binary-encounter-Bethe (BEB) model of Kim and Rudd (Phys. Rev. A 50, 3954), a formula with no fitted constant, on the binding and kinetic energies of Hartree–Fock orbitals from PySCF 2.15.1. Those are in def2-TZVP. The level with the largest share (90%) of the orbital that ωB97X-D3(BJ)'s ion lacks is moved to ωB97M-V's vertical ionisation energy, as is any that lies above that, and the others keep Hartree–Fock's energies, which are often too deep. The rates depend strongly on those levels, so they're rougher than the peak. It's the total over all the ions that a collision gives, but leaves out excitation followed by autoionisation. Orbitals of like energies are listed together. Atoms beyond Ne have that basis uncontracted, and SBKJC core potentials, after Huo and Kim (Chem. Phys. Lett. 319, 576). Ionisation from those cores is left out.", "on_G₀W₀'s_levels": "The same sum, on ωB97X-D3(BJ)'s orbitals in that basis, with their binding energies from PySCF's G₀W₀ (density-fitted, by analytic continuation), and with no level moved. Each estimates a band of the photoelectron spectrum, without spin–orbit coupling, though beyond about 20 eV a real band often breaks up into satellites. Levels that DFT puts deeper than 40 eV only keep DFT's energies, and are marked so. A level's make-up is Löwdin's, in the free atoms' orbitals. Each spin has levels of its own, which only roughly stand for the ion's multiplets.", "dipole_and_polarisability": "ωB97M-V without its VV10 term, in PySCF, with all electrons in x2c-TZVPPall and diffuse functions. The polarisability is the electronic part alone, from the dipole in small static fields."}, "checks_against_measurements": ["On 13 measured peak cross sections of main-group molecules (etchants, CO2 and halides of Si, Ga, Ge and Sn), BEB on Hartree–Fock's levels is off by a mean of 1.54 Å² (20.6%), and it misses the limits that were set beforehand (20% in values, 50% in their differences, and 85% of those with the right sign). Its mean signed error is -9.8%, and its largest is 3.71 Å². Its differences between related molecules are 38% off, and 10 of the 11 that are clearly not zero have the right sign. On those 13, BEB on G₀W₀'s levels is off by 22.7%, and misses the limits too. On 7 more (alcohols, oxides of nitrogen and C2H2), which are too few to judge, the two are off by 12.5% and 20.6%, or 16.1% and 19.5% with a rough value for SiMe4.", "The rates, and the cross sections away from the peak, aren't checked.", "On 240 measured photoelectron bands up to 20 eV, of 50 small closed-shell molecules with no metal (matched in order), G₀W₀ is off by a mean of 0.24 eV (1.6%) and at most 1.0 eV, which passes the limit of 3% that was set beforehand. On 58 measured first bands of closed shells, many with heavy atoms, G₀W₀ is off by a mean of 0.15 eV (1.3%) and at most 0.5 eV, which passes the limit of 3% that was set beforehand. Radicals' aren't checked.", "On 16 measured polarisabilities (of hydrides, halides, three metallocenes and OsO4), ωB97M-V is off by a mean of 0.31 Å³ (3.6%), which passes the limit of 6% that was set beforehand, as do its trends. It had no case like this one, so this counts as unchecked."], "vertical_ionisation_energy_eV": {"ωB97M-V": 8.66, "PBE0-D3(BJ)": 8.6, "r²SCAN-D4": 8.59, "B2GP-PLYP-D3(BJ)": 8.51, "CCSD(T)": 8.52}, "Hartree–Fock_orbitals_[binding_eV,kinetic_eV,electrons]": [[9.5, 16.0, 1, "moved to the ionisation energy"], [10.4, 13.7, 3], [10.8, 13.8, 2], [11.0, 13.3, 2], [11.6, 13.6, 1], [11.6, 16.8, 1], [12.3, 17.8, 1], [13.2, 21.0, 1], [13.7, 18.0, 3], [13.7, 19.5, 1], [14.3, 18.6, 1], [17.9, 14.1, 1], [19.0, 13.1, 1], [24.6, 10.3, 2], [25.4, 9.3, 2], [30.0, 13.7, 2]], "BEB_cross_section_Å²": {"10 eV": 0.185, "12 eV": 1.28, "15 eV": 4.15, "20 eV": 8.43, "30 eV": 13.3, "50 eV": 16.2, "70 eV": 16.1, "100 eV": 14.8, "200 eV": 10.8, "500 eV": 5.96, "1000 eV": 3.52}, "its_peak": {"eV": 58, "Å²": 16.3}, "BEB_rate_coefficient_for_Maxwellian_electrons_m³_per_s": {"kT = 2 eV": {"value": 6.9e-16, "with_the_methods'_highest_and_lowest_ionisation_energies": [6.9e-16, 7.1e-16]}, "kT = 3 eV": {"value": 5.2e-15, "with_the_methods'_highest_and_lowest_ionisation_energies": [5.2e-15, 5.3e-15]}, "kT = 5 eV": {"value": 3.1e-14, "with_the_methods'_highest_and_lowest_ionisation_energies": [3.1e-14, 3.1e-14]}, "kT = 10 eV": {"value": 1.4e-13, "with_the_methods'_highest_and_lowest_ionisation_energies": [1.4e-13, 1.4e-13]}}, "on_G₀W₀'s_levels": {"G₀W₀_levels_[binding_eV,kinetic_eV,electrons,make-up]": [[8.9, 16.7, 1, "46% I 5p, 25% Ge 4p"], [10.0, 14.0, 3, "98% I 5p"], [10.3, 14.4, 2, "91% I 5p"], [10.6, 14.0, 2, "85% I 5p"], [11.0, 14.2, 1, "73% I 5p"], [11.2, 18.5, 1, "47% I 5p, 42% Cl 3p"], [11.6, 19.2, 1, "52% Cl 3p, 43% I 5p"], [12.3, 19.8, 1, "79% Cl 3p"], [12.7, 18.0, 2, "60% Cl 3p"], [13.0, 16.1, 1, "38% Cl 3p, 37% I 5p"], [13.0, 17.7, 1, "44% Cl 3p, 29% I 5p"], [13.4, 18.5, 1, "50% Cl 3p, 25% I 5p"], [16.6, 13.7, 1, "36% Ge 4s, 22% Cl 3p"], [17.1, 13.1, 1, "42% Ge 4s"], [21.4, 10.6, 2, "88% I 5s"], [22.0, 9.7, 2, "75% I 5s"], [25.3, 13.5, 2, "80% Cl 3s"]], "BEB_cross_section_Å²": {"10 eV": 0.151, "12 eV": 1.71, "15 eV": 5.07, "20 eV": 9.7, "30 eV": 15.0, "50 eV": 18.0, "70 eV": 17.7, "100 eV": 16.2, "200 eV": 11.7, "500 eV": 6.42, "1000 eV": 3.78}, "its_peak": {"eV": 56, "Å²": 18.0}, "BEB_rate_coefficient_for_Maxwellian_electrons_m³_per_s": {"kT = 2 eV": 8.5e-16, "kT = 3 eV": 6.3e-15, "kT = 5 eV": 3.6e-14, "kT = 10 eV": 1.6e-13}, "agreement": "Its first level, at 8.88 eV, is 1% above ωB97M-V's vertical ionisation energy without its spin–orbit shift. Its peak is 11% above that on Hartree–Fock's levels, and its rate at kT = 3 eV is 20% above theirs."}, "in_ωB97M-V": {"dipole_moment_D": 1.03, "mean_polarisability_Å³": 18.2}, "atoms_in_ωB97X-D3(BJ)_Å": "Ge 0.000 0.000 0.000; Cl -1.393 1.108 1.206; I 0.037 1.027 -2.268; I 2.241 0.145 1.076", "run_times": ["ωB97X-D3(BJ) relaxations of a neutral species, with its vibrations, and its single points in four functionals and with spin–orbit coupling, and its ions at that structure, its Hartree–Fock orbitals and its dipole in small fields, in PySCF (4 atoms): 455 s on 8 vCPUs (Intel Xeon).", "ωB97X-D3(BJ) single points of a neutral and its cation, with the neutral's Hartree–Fock orbitals and G0W0 levels, in PySCF (4 atoms): 147 s on 4 vCPUs (Intel Xeon)."]}